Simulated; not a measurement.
{"formula": "Mg2Pd2Ga", "space_group": "C2/c", "property": "relaxed structure and formation energy", "method": {"name": "r²SCAN", "program": "dft", "known_error": "On alloys and other crystals with few anions or none in our tests, it missed measured formation enthalpies by 0.05 eV per atom and volumes by 1.5% on average. Its competing phases and elements may have used any of our builds. Put on one zero, their energies agreed within 0.13 meV per atom in nine of ten, but about one magnetic run in fifty ended in another state."}, "notes": ["A learned potential took the relaxation's first steps, and DFT finished it. No distortion of lower symmetry was looked for, except any that an order of spins or orbitals brings, so the crystal may be unstable against one.", "The hull is built from a list of measured and predicted phases of these elements, in the same method. Most of those were relaxed by a learned potential and then loosely by DFT, which in a few left the potential's cell as it was.", "In our tests the cohesive energies of 22 transition metals missed by 0.4 eV per atom on average, and a compound carries its elements' errors in proportion.", "The states at the Fermi level are averaged over about 0.1 eV.", "The formation energy is relative to hcp Mg, fcc Pd (ferromagnetic in r²SCAN, unlike the real metal; the moments lower that metal by about 10 meV per Pd atom) and α-Ga."], "values": {"formation_energy_eV_per_atom": -0.607, "energy_above_hull_meV_per_atom": 38, "cohesive_energy_eV_per_atom": 3.5, "band_gap_eV": 0.0, "states_at_fermi_level_per_eV_per_atom": 0.31, "unenhanced_sommerfeld_coefficient_mJ_per_K2_per_mol_of_atoms": 0.73, "density_g_per_cm3": 6.38, "volume_Å3_per_atom": 17.24, "magnetic_order": "none", "dimensions_of_bonding": 3, "is_polar": false, "nearest_neighbours_Å": {"Pd–Ga": 2.46, "Mg–Pd": 2.79}, "neighbours": {"Mg": "6 Pd at 2.79 to 2.96 Å, 3 Ga (1 at 2.98, 1 at 3.00 and 1 at 3.20 Å) and 3 Mg (2 at 3.23 and 1 at 3.36 Å)", "Pd": "2 Ga at 2.46 and 2.50 Å, 2 Pd at 2.66 and 2.84 Å and 6 Mg at 2.79 to 2.96 Å", "Ga": "4 Pd (2 at 2.46 and 2 at 2.50 Å) and 6 Mg (2 at 2.98, 2 at 3.00 and 2 at 3.20 Å)"}, "lowest_mixture_of_other_formulas": [{"formula": "Mg3Pd4Ga", "space_group": "I4/mmm", "share_of_atoms": 0.4, "formation_energy_eV_per_atom": -0.717, "structure_is_from": "Alexandria"}, {"formula": "Mg3Pd2Ga", "space_group": "Fd-3m", "share_of_atoms": 0.3, "formation_energy_eV_per_atom": -0.602, "structure_is_by_analogy": true}, {"formula": "MgPdGa", "space_group": "Pnma", "share_of_atoms": 0.3, "formation_energy_eV_per_atom": -0.594, "structure_is_by_analogy": true}], "energy_above_that_mixture_meV_per_atom": 38}, "structure": {"cell": {"a": 9.692, "b": 5.177, "c": 7.149, "beta": 105.99}, "sites": [["Mg", "8f", 0.1586, 0.1384, 0.1519], ["Pd", "8f", 0.1256, 0.3617, 0.4969], ["Ga", "4e", 0, 0.6881, 0.25]], "relaxed_in": "r²SCAN", "before_relaxation": {"source": "a guess, made by putting other elements into another crystal's structure, and relaxing or resizing it with learned potentials", "space_group": "C2/c", "cell": {"a": 9.67, "b": 5.194, "c": 7.165, "beta": 106.13}, "sites": [["Mg", "8f", 0.1572, 0.1375, 0.1521], ["Pd", "8f", 0.1258, 0.3621, 0.4971], ["Ga", "4e", 0, 0.6864, 0.25]]}}, "notes_on_the_results": {"notes": ["Another structure of this formula, one from Alexandria in space group Immm, lies 9 meV per atom below the crystal. That structure has a formation energy of −0.616 eV per atom and 17.3 Å³ per atom, and is listed with 5 atoms in its primitive cell. On its own mesh of k-points, that structure's gap is zero in r²SCAN.", "The relaxed crystal is itself among the listed phases, one built by analogy with a form of Ca₂Pd₂Ga.", "No lower state came from starting with parallel spins."]}, "run_times": {"relaxation_and_ground_state": ["The learned potential PET-MAD, first guess at the structure, which DFT may not use (10 atoms): 9 s on 4 vCPUs (AMD EPYC).", "r²SCAN single point, 2 runs (10 atoms): 13 s (192 k-points, light settings) and 15 s (72 k-points, spin-polarised) on 4 vCPUs (AMD EPYC).", "r²SCAN single point, 3 runs (10 atoms): from 6 s (192 k-points, spin-polarised, light settings) to 12 s (480 k-points) on 16 vCPUs (AMD EPYC), summing to 25 s.", "r²SCAN relaxation, 2 runs (10 atoms, 5 steps): 10 s (245 k-points) and 14 s (480 k-points) on 16 vCPUs (AMD EPYC).", "r²SCAN single point with band energies (10 atoms, 288 k-points, bands at 388 k-points): 13 s on 16 vCPUs (AMD EPYC).", "Together these used 19 vCPU-minutes."]}}